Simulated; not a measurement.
{"formula": "ScHfAu6", "space_group": "Pmm2", "property": "Mössbauer parameters", "of": {"nucleus": "197Au"}, "method": {"name": "r²SCAN", "program": "dft", "known_error": "Those of linear gold(I) were 11 to 38% too small, and those of square-planar gold(III) up to 1.9 mm/s off, most of all where the measured one is near zero."}, "notes": ["Spin–orbit coupling is left out, which can move the gradients at and beside Hf and Au. In our tests it moved some heavy elements' by next to nothing, and Bi's in Bi₂Se₃ by over half.", "Where the asymmetry is near 1, the signs and Vzz's axis say little.", "The line was fitted to shifts from −1.47 to +2.45 mm/s, so one outside that range may be further off."], "values": {"sites": {"Au1": {"isomer_shift_mm_per_s": null, "quadrupole_splitting_mm_per_s": -0.94, "Vzz_1e21_V_per_m2": -8.71, "asymmetry": 0.34, "Vzz_axis": "along c"}, "Au2": {"isomer_shift_mm_per_s": null, "quadrupole_splitting_mm_per_s": 1.0, "Vzz_1e21_V_per_m2": 9.25, "asymmetry": 0.31, "Vzz_axis": "along a"}, "Au3": {"isomer_shift_mm_per_s": null, "quadrupole_splitting_mm_per_s": 0.59, "Vzz_1e21_V_per_m2": 5.42, "asymmetry": 0.38, "Vzz_axis": "at 83° to its shortest bond (to Au)"}, "Au4": {"isomer_shift_mm_per_s": null, "quadrupole_splitting_mm_per_s": 0.68, "Vzz_1e21_V_per_m2": 5.75, "asymmetry": 0.88, "Vzz_axis": "at 46° to its shortest bond (to Hf)"}}}, "structure": {"cell": {"a": 4.842, "b": 5.98, "c": 4.96}, "sites": [["Sc", "1a", 0, 0, 0], ["Hf", "1d", 0.5, 0.5, 0.3115], ["Au", "1b", 0, 0.5, 0.0016], ["Au", "1c", 0.5, 0, 0.3127], ["Au", "2g", 0, 0.2537, 0.4938], ["Au", "2h", 0.5, 0.2488, 0.8171]], "relaxed_in": "r²SCAN", "starting_structure": "a calculated one from the Open Quantum Materials Database"}, "ground_state": {"method": "r²SCAN", "program": "dft", "energy_above_hull_meV_per_atom": 4, "magnetic_order": "none"}, "notes_on_the_results": {"notes": ["The parameters are for atoms at rest. Velocities are for the γ ray of 77.3 keV. The splitting has the sign of eQVzz, for the ground level's tabulated quadrupole moment Q of +547 mb (Stone, IAEA, INDC(NDS)-0833, 2021). A site's number counts its element's sites in the structure's order.", "At Au1 the isomer shift comes out as +2.86 mm/s.", "At Au2 the isomer shift comes out as +2.58 mm/s.", "At Au3 the isomer shift comes out as +2.90 mm/s.", "At Au4 the isomer shift comes out as +3.00 mm/s.", "By Löwdin's projections in the DFT code, Au1's d orbitals hold 9.64 electrons, and dxy + dx²−y² − (dxz + dyz)/2 − dz² is −0.01, with z along the axis of Vzz; Au2's d orbitals hold 9.64 electrons, and dxy + dx²−y² − (dxz + dyz)/2 − dz² is −0.01, with z along the axis of Vzz; Au4's d orbitals hold 9.63 electrons, and dxy + dx²−y² − (dxz + dyz)/2 − dz² is −0.02, with z along the axis of Vzz. These counts move charge from anions to cations, so they compare only between sites with like neighbours, and to about 0.03 electron. A positive imbalance makes Vzz more positive, but uneven p orbitals, which aren't counted, often outweigh it.", "The isomer shift is against a source in Pt, from the density at the nucleus by a straight line that is fitted to the measured shifts of 12 sites. It misses those by nearly a fifth of their range, so the shift isn't given as a value."]}, "run_times": {"this_property": ["r²SCAN single point with electric field gradients (8 atoms, 2,808 k-points): 3.6 min on 4 vCPUs (Intel Xeon).", "r²SCAN single point with electric field gradients on a coarser k-mesh as a check (8 atoms, 1,296 k-points): 3.0 min on 4 vCPUs (Intel Xeon).", "r²SCAN single point (8 atoms, 588 k-points): 60 s on 4 vCPUs (AMD EPYC).", "Together these used 31 vCPU-minutes."]}}